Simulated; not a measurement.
{"formula": "AgAuF4", "space_group": "I4/mcm", "property": "elastic stiffness", "method": {"name": "r²SCAN, from the stresses under strains of about 1% with the atoms relaxed, at 0 K", "program": "dft", "known_error": "In our tests of r²SCAN on semiconductors and insulators without moments, the bulk modulus was typically 6% from the measured one (167 crystals), and the shear modulus 4%, mostly too high (57)."}, "notes": ["The constants are the independent ones, in Voigt's notation, with x along a and y in the plane of a and b.", "The first three moduli are a polycrystal's, as Hill's means of Reuss's and Voigt's bounds, and they give the sound speeds and the Debye temperature. The hydrostatic bulk modulus is a single crystal's, in the limit of zero pressure. The minimum conductivity is Cahill's estimate of what vibrations alone would carry in the same solid fully disordered, at high temperature, and isn't the crystal's.", "An elastically stable crystal can still have unstable vibrations.", "The values leave out spin–orbit coupling.", "The remaining notes are on the crystal's structure and ground state.", "r²SCAN puts Cu's and Ag's filled d levels too high, so such a compound's gap is typically 1 to 2 eV too narrow, and can close."], "values": {"bulk_modulus_GPa": 52.2, "shear_modulus_GPa": 15.5, "young_modulus_GPa": 42.3, "poisson_ratio": 0.36, "elastically_stable": true, "elastic_constants_GPa": {"C11": 63.9, "C12": 41.5, "C13": 46.1, "C33": 79.7, "C44": 17.8, "C66": 19.2}, "density_g_per_cm3": 7.17, "hydrostatic_bulk_modulus_GPa": 51.6, "bulk_modulus_bounds_GPa": [51.6, 52.8], "shear_modulus_bounds_GPa": [15.1, 15.9], "universal_anisotropy_index": 0.28, "bulk_over_shear_modulus": 3.37, "young_moduli_along_x_y_z_GPa": [31.3, 31.3, 39.4], "linear_compressibilities_along_x_y_z_per_TPa": [8.1, 8.1, 3.18], "longitudinal_sound_speed_km_per_s": 3.19, "transverse_sound_speed_km_per_s": 1.47, "mean_sound_speed_km_per_s": 1.66, "debye_temperature_K": 201, "minimum_lattice_thermal_conductivity_W_per_m_K": 0.57}, "structure": {"cell": {"a": 5.731, "c": 10.746}, "sites": [["Ag", "4a", 0, 0, 0.25], ["Au", "4d", 0, 0.5, 0], ["F", "16l", 0.1709, 0.6709, 0.1277]], "relaxed_in": "r²SCAN", "starting_structure": "a measured one from the Crystallography Open Database"}, "ground_state": {"method": "r²SCAN", "program": "dft", "energy_above_hull_meV_per_atom": 0, "magnetic_order": "none"}, "run_times": {"this_property": ["r²SCAN relaxation in a fixed cell for the elastic constants, 4 runs (12 atoms, 5×5×5 k-mesh): from 8 s (3 steps) to 11 s (4 steps) on 16 vCPUs (AMD EPYC), summing to 38 s.", "r²SCAN relaxation in a fixed cell for the elastic constants (12 atoms, 5×5×5 k-mesh, 1 step): 8 s on 4 vCPUs (AMD EPYC).", "Together these used 11 vCPU-minutes."]}}